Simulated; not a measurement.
{"formula": "VRhAl5", "space_group": "P4/mmm", "property": "optical response and colour of a metal", "method": {"name": "r²SCAN", "program": "dft", "known_error": "In our tests on 21 metals, its reflectance near 633 nm missed the measured one by 4 percentage points in the median, but by 19 to 28 in copper, TiN and AuAl₂, and in an earlier test by 38 in VN."}, "notes": ["The spectrum is that of independent particles, without local fields or spin–orbit coupling. The free electrons' damping isn't calculated, but taken as 0.1 eV. The transitions between bands are smeared by 0.1 eV, and their lifetimes, which would smooth peaks and dips, are left out.", "A reflectance is a flat surface's at normal incidence, and the colour is that of its mirror reflection in daylight. They and ε are means over polarisations. The film is free-standing and has that mean ε, and the sunlight is AM1.5G. The sphere is far smaller than the wavelength, and a value for a range is a mean over photon energy. The dip is the lowest clear local minimum from 390 to 750 nm, and its place is only rough.", "These are the figures of the magnetic order that is given, and can change much with that order. The plasma energy and colour can be far off if the moments are false.", "The lowest plasmon is taken as the first energy at which ε₁ rises through zero with an ε₂ under 2, or under 5 if that zero is sharp. The strongest peak of energy loss can lie far higher. Over 8 eV ε₁ often grazes zero, so the plasmon can be many eV wide, and another zero could have counted. Its energy hasn't been tested against measurement.", "The remaining notes are on the crystal's structure and ground state.", "r²SCAN can give a metal moments that are too large, or that the real one lacks, and can choose the wrong order."], "caution": "The crystal's structure or ground state is in some doubt; see the notes after the results.", "values": {"unscreened_plasma_energy_of_free_electrons_eV": 4.7, "least_unscreened_plasma_energy_over_polarisations_eV": 4.35, "polarisation_of_plasmon_and_onset": "across c", "lowest_plasmon_eV": 17.34, "interband_onset_eV": null, "reflectance_percent": {"450 nm": 45, "550 nm": 48, "633 nm": 50, "650 nm": 50}, "permittivity_at_633_nm": {"ε1": 3.1, "ε2": 18}, "dip_in_reflectance": {"wavelength_nm": 430, "reflectance_percent": 44}, "interband_ε2": {"0.5 eV": 30, "0.75 eV": 27, "1 eV": 18, "1.25 eV": 18, "1.5 eV": 18, "2 eV": 17, "3 eV": 15, "5 eV": 11}, "colour_CIELAB": {"L*": 75, "a*": -2, "b*": 3, "C*": 4}, "sunlight_absorbed_by_an_opaque_piece_percent": 46, "daylight_through_a_10_nm_film_percent": 25, "width_of_hyperbolic_range_eV": 0.0, "absorption_of_a_small_sphere_in_water_um2_per_um3": {"400 to 700 nm": 14, "700 to 1350 nm": 6.8}, "mean_interband_ε2_from_800_to_2500_nm": 22}, "structure": {"cell": {"a": 4.152, "c": 6.364}, "sites": [["V", "1a", 0, 0, 0], ["Rh", "1b", 0, 0, 0.5], ["Al", "1c", 0.5, 0.5, 0], ["Al", "4i", 0, 0.5, 0.2831]], "relaxed_in": "r²SCAN", "starting_structure": "a calculated one from the Alexandria database"}, "ground_state": {"method": "r²SCAN", "program": "dft", "energy_above_hull_meV_per_atom": 73, "magnetic_order": "ferromagnetic", "kind_of_order_is_decided_in_this_method": false}, "notes_on_the_results": {"notes": ["The free electrons' plasma energy is 4.70 eV (4.9 across c and 4.4 along c). The plasmon is given for light polarised across c, where the crystal conducts best. That polarisation's ε₁ first rises through zero at 1.26 eV, but with an ε₂ of 20 that is too damped to count as a plasmon. The lowest zero that is sharp, or has little loss, is the plasmon at 17.34 eV.", "For light polarised across c, the ε₂ of the transitions between bands is already over 1 at 0.3 eV, the lowest energy that is looked at, so no onset is given. A clear window, in which it stays under 1 just above the plasmon, is looked for only where the plasmon lies under 5 eV.", "At 633 nm, depending on the polarisation, it reflects 49% across c and 51% along c, a contrast of 2 points.", "The absorption of a small sphere of it in water has no strong, clear peak between 0.5 and 5 eV, but rises to 48 μm² per μm³ by 5 eV. The sphere's plasmon needs ε₁ near −3.5 and a small ε₂.", "From 3.90 eV to 4.39 eV, ε₁ is negative for one polarisation and positive for another, and that is the widest of several such stretches. But to count as hyperbolic it has to be larger in size than ε₂ in both, and no such range is 0.05 eV wide. Within that stretch it comes nearest at 4.15 eV, where ε is −2.7 + 15i across c and 2.6 + 14i along c.", "The remaining notes are on the crystal's structure and ground state.", "The magnetic order is undecided, since the lowest states are too close to rank with confidence."]}, "run_times": {"this_property": ["r²SCAN single point with independent-particle optics (7 atoms, 784 k-points, 196-point k-mesh for the optics, 69 bands, k·p interpolation between the k-points, spin-polarised): 99 s on 4 vCPUs (Intel Xeon)."]}}